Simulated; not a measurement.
{"formula": "BaPdUO6", "space_group": "P-31c", "property": "relaxed structure and formation energy", "method": {"name": "r²SCAN", "program": "dft", "known_error": "On compounds of Pa to Cm in our tests, with or without rVV10, it missed over 50 measured formation enthalpies by 0.07 to 0.08 eV per atom and 147 volumes by 2.2% on average. Its competing phases and elements may have used any of our builds. Put on one zero, their energies agreed within 0.13 meV per atom in nine of ten, but about one magnetic run in fifty ended in another state."}, "notes": ["A learned potential took the relaxation's first steps, and DFT finished it. No distortion of lower symmetry was looked for, except any that an order of spins or orbitals brings, so the crystal may be unstable against one.", "The values with spin–orbit coupling rest on a further run, with no atom moved. All the others leave it out. With Pa to Cm we haven't tested the coupling's effect on the formation energy against measurement, and it can differ much between functionals and between programs.", "The hull is built from a list of measured and predicted phases of these elements, in the same method. Most of those were relaxed by a learned potential and then loosely by DFT, which in a few left the potential's cell as it was.", "In our tests the cohesive energies of 22 transition metals missed by 0.4 eV per atom on average, and a compound carries its elements' errors in proportion.", "In our tests the cohesive energies of Th to Cm missed by up to 1 eV per atom.", "The formation energy is relative to bcc Ba, fcc Pd (ferromagnetic in r²SCAN, unlike the real metal; the moments lower that metal by about 10 meV per Pd atom), α-U and O₂ molecules.", "Our list of phases has no other structure of this formula, so none was compared.", "Uranium has no stable isotope, so this crystal is radioactive.", "Where empty 5f levels set the gap, that in r²SCAN can be far narrower than a hybrid functional's, and we haven't tested it against measurement.", "With spin–orbit coupling a gap in r²SCAN is usually too narrow, so it needn't be nearer the real one than the gap without."], "structure": {"cell": {"a": 5.396, "c": 11.733}, "sites": [["Ba", "2b", 0, 0, 0], ["Pd", "2c", "1/3", "2/3", 0.25], ["U", "2d", "2/3", "1/3", 0.25], ["O", "12i", 0.0101, 0.3739, 0.1538]], "relaxed_in": "r²SCAN", "before_relaxation": {"source": "a calculated one from the Alexandria database", "space_group": "P-31c", "cell": {"a": 5.456, "c": 11.844}, "sites": [["Ba", "2b", 0, 0, 0], ["Pd", "2c", "1/3", "2/3", 0.25], ["U", "2d", "2/3", "1/3", 0.25], ["O", "12i", 0.0065, 0.3735, 0.1532]]}}, "values": {"formation_energy_eV_per_atom": -2.381, "energy_above_hull_meV_per_atom": 65, "cohesive_energy_eV_per_atom": 5.56, "band_gap_eV": 1.64, "gap_is_direct": true, "least_direct_gap_eV": 1.64, "density_g_per_cm3": 6.49, "volume_Å3_per_atom": 16.44, "magnetic_order": "none", "formation_energy_with_spin_orbit_eV_per_atom": -2.414, "band_gap_with_spin_orbit_eV": 1.35, "least_direct_gap_with_spin_orbit_eV": 1.35, "dimensions_of_bonding": 3, "is_polar": false, "nearest_neighbours_Å": {"Pd–O": 2.01, "U–O": 2.09, "Ba–O": 2.69}, "neighbours": {"Ba": "6 O at 2.69 Å [BaO₆ octahedron, angles 80 to 100°]", "Pd": "6 O at 2.01 Å [PdO₆ octahedron, angles 83 to 94°]", "U": "6 O at 2.09 Å [UO₆ octahedron, angles 79 to 95°]", "O": "1 Pd at 2.01 Å, 1 U at 2.09 Å and 1 Ba at 2.69 Å"}, "shortest_distances_of_other_pairs_Å": {"Pd–U": 3.12}, "lowest_mixture_of_other_formulas": [{"formula": "BaUO4", "space_group": "Pbcm", "share_of_atoms": 0.5, "formation_energy_eV_per_atom": -3.444, "structure_is_from": "the Materials Project"}, {"formula": "BaPd8O16", "space_group": "P2/c", "share_of_atoms": 0.347, "formation_energy_eV_per_atom": -0.733, "structure_is_by_analogy": true}, {"formula": "BaU2O7", "space_group": "I4_1/amd", "share_of_atoms": 0.139, "formation_energy_eV_per_atom": -3.376, "structure_is_from": "the Materials Project"}, {"formula": "O2", "space_group": "C2/m", "share_of_atoms": 0.014, "formation_energy_eV_per_atom": -0.028, "structure_is_from": "the Materials Project"}], "energy_above_that_mixture_meV_per_atom": 65}, "notes_on_the_results": {"notes": ["Through its 6 O, Ba shares corners with 6 Pd and 6 U. Through its 6 O, Pd shares edges with 3 U, and corners with 6 Ba. Through its 6 O, U shares edges with 3 Pd, and corners with 6 Ba.", "No moments survive from a start with parallel spins.", "The band gap is direct, at Γ."]}, "run_times": {"relaxation_and_ground_state": ["The learned potential PET-OMat, first guess at the structure, which DFT may not use (18 atoms): 9 s on 4 vCPUs (Intel Xeon).", "r²SCAN single point, 3 runs (18 atoms): from 16 s (32 k-points) to 41 s (196 k-points) on 4 vCPUs (Intel Xeon), summing to 83 s.", "r²SCAN relaxation (18 atoms, 48 k-points, 5 steps): 87 s on 4 vCPUs (Intel Xeon).", "r²SCAN single point with band energies, 2 runs (18 atoms, 48 k-points): 19 s (bands at 3 k-points) and 30 s (bands at 35 k-points) on 4 vCPUs (Intel Xeon).", "r²SCAN+SOC single point with band energies, 2 runs (18 atoms, 32 k-points): 14 s (bands at 6 k-points) and 17 s (with a search for the band edges over many further k-points) on 16 vCPUs (Intel Xeon).", "Together these used 23 vCPU-minutes."]}}